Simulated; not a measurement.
{"material": "β-Al₀.₅Ga₁.₅O₃/β-Al₀.₇₅In₀.₂₅GaO₃ on β-Ga₂O₃(010)", "family": "junctions of β-Ga₂O₃'s alloys", "design": {"substrate": "beta-Ga2O3", "face": "010", "first": "beta-Al0.5Ga1.5O3", "second": "beta-Al0.75In0.25GaO3"}, "junction": "β-Al₀.₅Ga₁.₅O₃/β-Al₀.₇₅In₀.₂₅GaO₃ on β-Ga₂O₃(010)", "structure": "β-gallia", "substrate": "β-Ga₂O₃", "face": "(010)", "method": {"program": "dft", "version": "0.2.0 for most permittivities and relaxations of superlattices", "settings": "PAW at 520 eV. Each layer is relaxed in r²SCAN as a strained bulk crystal. Its band edges are those of a dielectric-dependent hybrid, which is PBE0 with its share of exact exchange set once to the inverse of the layer's electronic permittivity in r²SCAN. r²SCAN adds the shifts from a finer k-mesh and from spin–orbit coupling. The potentials at the atoms of an r²SCAN superlattice line up the two layers, whose middles are held while the interfaces relax, and the barriers are the mean of its two interfaces'."}, "check_against_measurements": {"summary": "The barrier for electrons was compared with 10 measured junctions of β-(Al,Ga)₂O₃ on β-Ga₂O₃ (Bhuiyan et al., 2020, 2021 and 2023; Wakabayashi et al., 2018), each a valence offset from photoemission plus measured gaps, with up to 52% Al, which was rounded to eighths. Its mean error was 0.07 eV in a value and 0.12 eV in a change between two junctions, but nine of the ten come from one laboratory and are uncertain by 0.15 to 0.2 eV, and four are on (100), which isn't offered here since its calculated value depends by up to 0.2 eV on where the alloy's cell is cut. The barrier for holes, on which the type of alignment rests, failed its check, and the face's effect, alloys with In or more Al, other substrates and the gaps are unchecked.", "properties": {"barrier for electrons": {"bar": "met", "least_change_taken_as_resolved": "0.2 eV"}}, "failed": {"barrier for holes": "an error in a change of 0.133 eV, against a bar of 0.06 and 0.125 for predicting no change"}}, "warnings": "An alloy is one small ordered cell, the interfaces are undoped, and the atoms don't vibrate. Whether a layer could be grown, or would relax its strain, separate or take another structure, is untested.", "definitions": "The barrier for electrons is the second layer's conduction edge less the first's, and that for holes is the first's valence edge less the second's. Of the four methods, the last is the result, and the only one that the check against measurements speaks of. The substrate only sets the lattice in the plane. Strain is positive under tension, against a lattice that in an alloy is interpolated linearly between calculated ones.", "barriers_from_the_first_layer_into_the_second_eV": {"r²SCAN": {"electrons": 0.054, "holes": 0.008}, "HSE06": {"electrons": 0.027, "holes": 0.013}, "dielectric-dependent hybrid": {"electrons": 0.048, "holes": 0.053}, "that hybrid with spin–orbit coupling": {"electrons": 0.048, "holes": 0.053}}, "calculated_alignment": "between straddling and staggered, as one barrier is under 0.1 eV", "layers": [{"material": "β-Al₀.₅Ga₁.₅O₃", "is_an_ordered_model_of_an_alloy": true, "strains_along_the_cell_vectors_in_the_plane_percent": [0.83, 0.92], "principal_strains_in_the_plane_percent": [0.82, 0.96], "strain_along_the_growth_percent": -0.83, "mean_bonds_A": {"Al–O": 1.945, "Ga–O": 1.995, "Ga–O in tetrahedra": 1.848}, "electronic_permittivity_r2scan": 3.57, "share_of_exact_exchange": 0.28, "orbitals_of_the_edges_r2scan": {"valence": {"O 2p": 0.983, "Ga 4p": 0.006, "Ga 3d": 0.006}, "conduction": {"O 2s": 0.303, "O 2p": 0.046, "Al 3s": 0.075, "Ga 4s": 0.559, "Ga 4p": 0.016}}, "gap_eV": {"r²SCAN": 3.278, "HSE06": 4.406, "dielectric-dependent hybrid": 5.439, "that hybrid with spin–orbit coupling": 5.44}, "structure_before_relaxing_A": {"symbols": ["O", "O", "O", "O", "O", "O", "O", "O", "O", "O", "O", "O", "Al", "Al", "Ga", "Ga", "Ga", "Ga", "Ga", "Ga"], "cell": [[5.809, 0.0, 0.0], [-2.925066, 11.899769, 0.0], [0.0, 0.0, 2.991042]], "positions": [[0.156354, 1.963462, 0.0], [2.764431, 2.05866, 0.0], [0.04208, 5.902285, 0.0], [2.841854, 5.997484, 0.0], [0.119503, 9.841109, 0.0], [2.72758, 9.936307, 0.0], [4.304387, 0.047599, 1.495521], [1.582036, 3.891225, 1.495521], [4.190113, 3.986423, 1.495521], [-1.306179, 7.913346, 1.495521], [1.301898, 8.008545, 1.495521], [-1.420453, 11.85217, 1.495521], [2.990452, 4.045922, 0.0], [-0.106518, 7.853848, 0.0], [1.356015, 1.903963, 1.495521], [1.527919, 9.995806, 1.495521], [4.354899, 1.070979, 0.0], [-1.470965, 10.82879, 0.0], [-0.008432, 4.878905, 1.495521], [2.892366, 7.020864, 1.495521]]}, "structure_after_relaxing_A": {"symbols": ["O", "O", "O", "O", "O", "O", "O", "O", "O", "O", "O", "O", "Al", "Al", "Ga", "Ga", "Ga", "Ga", "Ga", "Ga"], "cell": [[5.809, 0.0, 0.0], [-2.925066, 11.899769, 0.0], [0.0, 0.0, 2.982012]], "positions": [[0.155898, 1.981749, 0.0], [2.794061, 2.137197, 0.0], [0.035914, 5.950538, 0.0], [2.84802, 5.949231, 0.0], [0.089873, 9.762572, 0.0], [2.728036, 9.91802, 0.0], [4.297626, 0.031885, 1.491006], [1.61184, 3.928555, 1.491006], [4.146273, 4.044425, 1.491006], [-1.262339, 7.855344, 1.491006], [1.272094, 7.971214, 1.491006], [-1.413692, 11.867884, 1.491006], [2.977465, 4.0897, 0.0], [-0.093531, 7.810069, 0.0], [1.386395, 1.920402, 1.491006], [1.497539, 9.979367, 1.491006], [4.353545, 1.100213, 0.0], [-1.469611, 10.799557, 0.0], [-0.017654, 4.879998, 1.491006], [2.901588, 7.019771, 1.491006]]}}, {"material": "β-Al₀.₇₅In₀.₂₅GaO₃", "is_an_ordered_model_of_an_alloy": true, "strains_along_the_cell_vectors_in_the_plane_percent": [0.33, -0.11], "principal_strains_in_the_plane_percent": [-0.4, 0.45], "strain_along_the_growth_percent": -0.47, "mean_bonds_A": {"In–O": 2.131, "Al–O": 1.947, "Ga–O in tetrahedra": 1.845}, "electronic_permittivity_r2scan": 3.49, "share_of_exact_exchange": 0.286, "orbitals_of_the_edges_r2scan": {"valence": {"O 2p": 0.982, "Ga 3d": 0.01}, "conduction": {"O 2s": 0.293, "O 2p": 0.073, "In 5s": 0.152, "Al 3s": 0.122, "Ga 4s": 0.344, "Ga 4p": 0.009}}, "gap_eV": {"r²SCAN": 3.34, "HSE06": 4.446, "dielectric-dependent hybrid": 5.54, "that hybrid with spin–orbit coupling": 5.541}, "structure_before_relaxing_A": {"symbols": ["O", "O", "O", "O", "O", "O", "O", "O", "O", "O", "O", "O", "In", "Al", "Al", "Al", "Ga", "Ga", "Ga", "Ga"], "cell": [[5.809, 0.0, 0.0], [-2.925066, 11.899769, 0.0], [0.0, 0.0, 3.036584]], "positions": [[0.156354, 1.963462, 0.0], [2.764431, 2.05866, 0.0], [0.04208, 5.902285, 0.0], [2.841854, 5.997484, 0.0], [0.119503, 9.841109, 0.0], [2.72758, 9.936307, 0.0], [4.304387, 0.047599, 1.518292], [1.582036, 3.891225, 1.518292], [4.190113, 3.986423, 1.518292], [-1.306179, 7.913346, 1.518292], [1.301898, 8.008545, 1.518292], [-1.420453, 11.85217, 1.518292], [2.990452, 4.045922, 0.0], [-0.106518, 7.853848, 0.0], [1.356015, 1.903963, 1.518292], [1.527919, 9.995806, 1.518292], [4.354899, 1.070979, 0.0], [-1.470965, 10.82879, 0.0], [-0.008432, 4.878905, 1.518292], [2.892366, 7.020864, 1.518292]]}, "structure_after_relaxing_A": {"symbols": ["O", "O", "O", "O", "O", "O", "O", "O", "O", "O", "O", "O", "In", "Al", "Al", "Al", "Ga", "Ga", "Ga", "Ga"], "cell": [[5.809, 0.0, 0.0], [-2.925066, 11.899769, 0.0], [0.0, 0.0, 3.022739]], "positions": [[0.15985, 1.788533, 0.0], [2.67447, 1.894332, 0.0], [0.103557, 6.046515, 0.0], [2.884004, 6.193272, 0.0], [0.131325, 9.831869, 0.0], [2.664184, 9.924604, 0.0], [4.281966, -0.064807, 1.511369], [1.447358, 3.770588, 1.511369], [4.373419, 3.959601, 1.511369], [-1.195848, 7.972576, 1.511369], [1.287106, 8.108012, 1.511369], [-1.465964, 11.813845, 1.511369], [2.966669, 4.07, 0.0], [-0.04586, 7.923644, 0.0], [1.293832, 1.773036, 1.511369], [1.485024, 10.006735, 1.511369], [4.314647, 0.98351, 0.0], [-1.50261, 10.774258, 0.0], [0.042886, 4.99252, 1.511369], [2.939327, 7.235049, 1.511369]]}}], "superlattice": {"thicknesses_A": {"β-Al₀.₅Ga₁.₅O₃": 10.4, "β-Al₀.₇₅In₀.₂₅GaO₃": 10.6}, "atoms_held": [2, 5, 9, 12, 16, 19, 22, 25, 29, 32, 36, 39, 44, 47, 50, 53, 58, 61, 64, 67, 71, 74, 78, 81, 85, 88, 93, 96, 100, 103, 107, 110, 113, 116, 121, 124, 127, 130, 135, 138], "structure_before_relaxing_A": {"symbols": ["O", "O", "O", "O", "O", "O", "O", "O", "O", "O", "O", "O", "O", "O", "O", "O", "O", "O", "O", "O", "O", "O", "O", "O", "O", "O", "O", "O", "O", "O", "O", "O", "O", "O", "O", "O", "O", "O", "O", "O", "O", "O", "Al", "Al", "Al", "Al", "Al", "Al", "Al", "Ga", "Ga", "Ga", "Ga", "Ga", "Ga", "Ga", "Ga", "Ga", "Ga", "Ga", "Ga", "Ga", "Ga", "Ga", "Ga", "Ga", "Ga", "Ga", "Ga", "Ga", "O", "O", "O", "O", "O", "O", "O", "O", "O", "O", "O", "O", "O", "O", "O", "O", "O", "O", "O", "O", "O", "O", "O", "O", "O", "O", "O", "O", "O", "O", "O", "O", "O", "O", "O", "O", "O", "O", "O", "O", "O", "O", "In", "In", "In", "Al", "Al", "Al", "Al", "Al", "Al", "Al", "Al", "Al", "Al", "Al", "Ga", "Ga", "Ga", "Ga", "Ga", "Ga", "Ga", "Ga", "Ga", "Ga", "Ga", "Ga", "Ga", "Ga"], "cell": [[5.809, 0.0, 0.0], [-2.925066, 11.899769, 0.0], [0.0, 0.0, 21.016628]], "positions": [[0.155898, 1.981749, 0.0], [0.155898, 1.981749, 2.982012], [0.155898, 1.981749, 5.964024], [0.155898, 1.981749, 8.946036], [2.794061, 2.137197, 2.982012], [2.794061, 2.137197, 5.964024], [2.794061, 2.137197, 8.946036], [0.035914, 5.950538, 0.0], [0.035914, 5.950538, 2.982012], [0.035914, 5.950538, 5.964024], [0.035914, 5.950538, 8.946036], [2.84802, 5.949231, 2.982012], [2.84802, 5.949231, 5.964024], [2.84802, 5.949231, 8.946036], [0.089873, 9.762572, 0.0], [0.089873, 9.762572, 2.982012], [0.089873, 9.762572, 5.964024], [0.089873, 9.762572, 8.946036], [2.728036, 9.91802, 2.982012], [2.728036, 9.91802, 5.964024], [2.728036, 9.91802, 8.946036], [4.297626, 0.031885, 1.491006], [4.297626, 0.031885, 4.473018], [4.297626, 0.031885, 7.45503], [1.61184, 3.928555, 1.491006], [1.61184, 3.928555, 4.473018], [1.61184, 3.928555, 7.45503], [1.61184, 3.928555, 10.437042], [4.146273, 4.044425, 1.491006], [4.146273, 4.044425, 4.473018], [4.146273, 4.044425, 7.45503], [-1.262339, 7.855344, 1.491006], [-1.262339, 7.855344, 4.473018], [-1.262339, 7.855344, 7.45503], [-1.262339, 7.855344, 10.437042], [1.272094, 7.971214, 1.491006], [1.272094, 7.971214, 4.473018], [1.272094, 7.971214, 7.45503], [-1.413692, 11.867884, 1.491006], [-1.413692, 11.867884, 4.473018], [-1.413692, 11.867884, 7.45503], [-1.413692, 11.867884, 10.437042], [2.977465, 4.0897, 0.0], [2.977465, 4.0897, 2.982012], [2.977465, 4.0897, 5.964024], [2.977465, 4.0897, 8.946036], [-0.093531, 7.810069, 2.982012], [-0.093531, 7.810069, 5.964024], [-0.093531, 7.810069, 8.946036], [1.386395, 1.920402, 1.491006], [1.386395, 1.920402, 4.473018], [1.386395, 1.920402, 7.45503], [1.497539, 9.979367, 1.491006], [1.497539, 9.979367, 4.473018], [1.497539, 9.979367, 7.45503], [1.497539, 9.979367, 10.437042], [4.353545, 1.100213, 0.0], [4.353545, 1.100213, 2.982012], [4.353545, 1.100213, 5.964024], [4.353545, 1.100213, 8.946036], [-1.469611, 10.799557, 2.982012], [-1.469611, 10.799557, 5.964024], [-1.469611, 10.799557, 8.946036], [-0.017654, 4.879998, 1.491006], [-0.017654, 4.879998, 4.473018], [-0.017654, 4.879998, 7.45503], [2.901588, 7.019771, 1.491006], [2.901588, 7.019771, 4.473018], [2.901588, 7.019771, 7.45503], [2.901588, 7.019771, 10.437042], [0.15985, 1.788533, 11.948412], [0.15985, 1.788533, 14.971151], [0.15985, 1.788533, 17.99389], [2.67447, 1.894332, 11.948412], [2.67447, 1.894332, 14.971151], [2.67447, 1.894332, 17.99389], [2.67447, 1.894332, 0.0], [0.103557, 6.046515, 11.948412], [0.103557, 6.046515, 14.971151], [0.103557, 6.046515, 17.99389], [2.884004, 6.193272, 11.948412], [2.884004, 6.193272, 14.971151], [2.884004, 6.193272, 17.99389], [2.884004, 6.193272, 0.0], [0.131325, 9.831869, 11.948412], [0.131325, 9.831869, 14.971151], [0.131325, 9.831869, 17.99389], [2.664184, 9.924604, 11.948412], [2.664184, 9.924604, 14.971151], [2.664184, 9.924604, 17.99389], [2.664184, 9.924604, 0.0], [1.3569, 11.834962, 10.437042], [1.3569, 11.834962, 13.459781], [1.3569, 11.834962, 16.48252], [1.3569, 11.834962, 19.505259], [1.447358, 3.770588, 13.459781], [1.447358, 3.770588, 16.48252], [1.447358, 3.770588, 19.505259], [4.373419, 3.959601, 10.437042], [4.373419, 3.959601, 13.459781], [4.373419, 3.959601, 16.48252], [4.373419, 3.959601, 19.505259], [-1.195848, 7.972576, 13.459781], [-1.195848, 7.972576, 16.48252], [-1.195848, 7.972576, 19.505259], [1.287106, 8.108012, 10.437042], [1.287106, 8.108012, 13.459781], [1.287106, 8.108012, 16.48252], [1.287106, 8.108012, 19.505259], [-1.465964, 11.813845, 13.459781], [-1.465964, 11.813845, 16.48252], [-1.465964, 11.813845, 19.505259], [2.966669, 4.07, 11.948412], [2.966669, 4.07, 14.971151], [2.966669, 4.07, 17.99389], [-0.04586, 7.923644, 11.948412], [-0.04586, 7.923644, 14.971151], [-0.04586, 7.923644, 17.99389], [-0.04586, 7.923644, 0.0], [1.293832, 1.773036, 10.437042], [1.293832, 1.773036, 13.459781], [1.293832, 1.773036, 16.48252], [1.293832, 1.773036, 19.505259], [1.485024, 10.006735, 13.459781], [1.485024, 10.006735, 16.48252], [1.485024, 10.006735, 19.505259], [4.314647, 0.98351, 11.948412], [4.314647, 0.98351, 14.971151], [4.314647, 0.98351, 17.99389], [-1.50261, 10.774258, 11.948412], [-1.50261, 10.774258, 14.971151], [-1.50261, 10.774258, 17.99389], [-1.50261, 10.774258, 0.0], [0.042886, 4.99252, 10.437042], [0.042886, 4.99252, 13.459781], [0.042886, 4.99252, 16.48252], [0.042886, 4.99252, 19.505259], [2.939327, 7.235049, 13.459781], [2.939327, 7.235049, 16.48252], [2.939327, 7.235049, 19.505259]]}, "structure_after_relaxing_A": {"symbols": ["O", "O", "O", "O", "O", "O", "O", "O", "O", "O", "O", "O", "O", "O", "O", "O", "O", "O", "O", "O", "O", "O", "O", "O", "O", "O", "O", "O", "O", "O", "O", "O", "O", "O", "O", "O", "O", "O", "O", "O", "O", "O", "Al", "Al", "Al", "Al", "Al", "Al", "Al", "Ga", "Ga", "Ga", "Ga", "Ga", "Ga", "Ga", "Ga", "Ga", "Ga", "Ga", "Ga", "Ga", "Ga", "Ga", "Ga", "Ga", "Ga", "Ga", "Ga", "Ga", "O", "O", "O", "O", "O", "O", "O", "O", "O", "O", "O", "O", "O", "O", "O", "O", "O", "O", "O", "O", "O", "O", "O", "O", "O", "O", "O", "O", "O", "O", "O", "O", "O", "O", "O", "O", "O", "O", "O", "O", "O", "O", "In", "In", "In", "Al", "Al", "Al", "Al", "Al", "Al", "Al", "Al", "Al", "Al", "Al", "Ga", "Ga", "Ga", "Ga", "Ga", "Ga", "Ga", "Ga", "Ga", "Ga", "Ga", "Ga", "Ga", "Ga"], "cell": [[5.809, 0.0, 0.0], [-2.925066, 11.899769, 0.0], [0.0, 0.0, 21.016628]], "positions": [[0.176457, 1.874464, -0.079821], [0.159525, 1.967264, 2.962558], [0.155898, 1.981749, 5.964024], [0.191143, 1.889493, 9.00676], [2.788803, 2.131421, 2.969569], [2.794061, 2.137197, 5.964024], [2.768793, 2.095911, 8.984869], [0.059675, 6.0036, 0.010454], [0.034546, 5.957666, 2.979937], [0.035914, 5.950538, 5.964024], [0.059348, 5.999039, 8.923968], [2.84037, 5.95146, 2.973834], [2.84802, 5.949231, 5.964024], [2.845029, 5.959814, 8.970011], [0.105741, 9.788931, -0.056688], [0.091309, 9.762153, 2.975454], [0.089873, 9.762572, 5.964024], [0.095147, 9.780417, 8.940829], [2.723216, 9.922584, 2.967089], [2.728036, 9.91802, 5.964024], [2.733519, 9.908893, 8.966609], [4.294097, 0.029959, 1.474924], [4.297626, 0.031885, 4.473018], [4.305247, 0.037973, 7.459869], [1.598205, 3.916007, 1.481179], [1.61184, 3.928555, 4.473018], [1.606503, 3.921593, 7.450585], [1.530223, 3.827202, 10.313641], [4.139833, 4.049703, 1.517332], [4.146273, 4.044425, 4.473018], [4.147624, 4.041791, 7.42413], [-1.268736, 7.875325, 1.479245], [-1.262339, 7.855344, 4.473018], [-1.26721, 7.862398, 7.452348], [-1.235478, 7.911272, 10.439128], [1.277407, 7.992055, 1.474066], [1.272094, 7.971214, 4.473018], [1.276135, 7.982537, 7.453554], [-1.419531, 11.837681, 1.470843], [-1.413692, 11.867884, 4.473018], [-1.410512, 11.856655, 7.456477], [-1.436365, 11.862461, 10.456508], [2.959254, 4.063726, 0.056154], [2.972055, 4.081523, 2.995303], [2.977465, 4.0897, 5.964024], [2.961878, 4.064087, 8.879228], [-0.095281, 7.82346, 2.978263], [-0.093531, 7.810069, 5.964024], [-0.084702, 7.852513, 8.93443], [1.367802, 1.884665, 1.449714], [1.386395, 1.920402, 4.473018], [1.374635, 1.894688, 7.477198], [1.510794, 9.991582, 1.454894], [1.497539, 9.979367, 4.473018], [1.503104, 9.991809, 7.46324], [1.510694, 9.996597, 10.474976], [4.338028, 1.063082, -0.046899], [4.349507, 1.093066, 2.971014], [4.353545, 1.100213, 5.964024], [4.349188, 1.094392, 8.96583], [-1.468431, 10.796243, 2.978086], [-1.469611, 10.799557, 5.964024], [-1.469806, 10.805058, 8.960509], [-0.02548, 4.896004, 1.483329], [-0.017654, 4.879998, 4.473018], [-0.021702, 4.890975, 7.457652], [2.900046, 7.018336, 1.477184], [2.901588, 7.019771, 4.473018], [2.898906, 7.020635, 7.458719], [2.919137, 7.111875, 10.416778], [0.177601, 1.853698, 11.954607], [0.15985, 1.788533, 14.971151], [0.161569, 1.834529, 17.995407], [2.691229, 1.921638, 11.953931], [2.67447, 1.894332, 14.971151], [2.686096, 1.911951, 17.988408], [2.766012, 2.08812, -0.057644], [0.061631, 5.981776, 11.923771], [0.103557, 6.046515, 14.971151], [0.064901, 5.992798, 18.026241], [2.861957, 6.170679, 11.981323], [2.884004, 6.193272, 14.971151], [2.861205, 6.170107, 17.966388], [2.83929, 5.965117, -0.039532], [0.11172, 9.806152, 11.986812], [0.131325, 9.831869, 14.971151], [0.122315, 9.81561, 18.008505], [2.702338, 9.924529, 12.024792], [2.664184, 9.924604, 14.971151], [2.661032, 9.944412, 17.982025], [2.694496, 9.928666, -0.093806], [1.363926, 11.905838, 10.444367], [1.359165, 11.840882, 13.456519], [1.3569, 11.834962, 16.48252], [1.353932, 11.845962, 19.50372], [1.466413, 3.775534, 13.443614], [1.447358, 3.770588, 16.48252], [1.523235, 3.822624, 19.626065], [4.25081, 4.006927, 10.222317], [4.368727, 3.943143, 13.435968], [4.373419, 3.959601, 16.48252], [4.241766, 4.014201, 19.718565], [-1.192995, 7.948657, 13.462511], [-1.195848, 7.972576, 16.48252], [-1.23348, 7.907096, 19.508395], [1.272216, 8.016066, 10.444372], [1.280362, 8.095768, 13.464365], [1.287106, 8.108012, 16.48252], [1.285676, 8.061696, 19.498895], [-1.457728, 11.839955, 13.471869], [-1.465964, 11.813845, 16.48252], [-1.435959, 11.865436, 19.492601], [2.993956, 4.082516, 11.886256], [2.966669, 4.07, 14.971151], [2.990503, 4.07381, 18.045806], [-0.067678, 7.873822, 11.941533], [-0.04586, 7.923644, 14.971151], [-0.061798, 7.885484, 18.011277], [-0.081815, 7.859417, -0.005431], [1.355926, 1.844194, 10.469438], [1.308828, 1.80262, 13.474811], [1.293832, 1.773036, 16.48252], [1.346035, 1.839522, 19.480515], [1.479394, 9.999323, 13.47774], [1.485024, 10.006735, 16.48252], [1.478234, 9.986869, 19.475465], [4.342465, 1.021081, 11.970398], [4.314647, 0.98351, 14.971151], [4.329557, 0.986383, 17.990615], [-1.482488, 10.802514, 11.964465], [-1.50261, 10.774258, 14.971151], [-1.500097, 10.783104, 18.001029], [-1.486206, 10.789814, -0.038998], [0.015891, 4.921982, 10.400159], [0.045434, 4.975899, 13.464074], [0.042886, 4.99252, 16.48252], [0.01145, 4.925002, 19.549787], [2.934943, 7.235495, 13.465679], [2.939327, 7.235049, 16.48252], [2.912978, 7.120694, 19.530138]]}}, "run_times": ["r²SCAN relaxation of a strained layer in the DFT code, 2 runs (20 atoms): 44 to 59 s each on 16 vCPUs (AMD EPYC).", "r²SCAN bands and permittivity of a strained layer in the DFT code, 2 runs (20 atoms): 293 to 622 s each on 16 vCPUs (AMD EPYC, Intel Xeon).", "r²SCAN, HSE06, dielectric-dependent hybrid and spin–orbit levels of a strained layer in the DFT code, 2 runs (20 atoms): 68 to 78 s each on 16 vCPUs (AMD EPYC).", "r²SCAN relaxation of the superlattice (140 atoms): 160 s on 16 vCPUs (Intel Xeon)."]}